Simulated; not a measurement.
{"material": "amorphous SiO₂/largely crystalline HfO₂ with an oxide layer of 50% Ge and 50% Zr", "family": "dipole layers between amorphous silica and largely crystalline hafnia", "design": {"dopant": "Ge", "codopant": "Zr", "share": 50}, "added_cations_1e14_per_cm2": {"Ge": 3.63, "Zr": 3.63}, "method": "Learned potentials made this structure. NEP89 quenched the two films, and PET-MAD relaxed them, and then, with every mass set to 25 u, melted the middle of the stack at 5000 K, held it at 3200 K for 4.5 ps, cooled it to 1400 K in 9 ps and then to 100 K, and relaxed it. r²SCAN at 500 eV (PAW, Γ point, dipole correction) then relaxed it for up to 12 steps, towards 0.12 eV/Å. Atoms tagged 0 stayed where the potentials put them, and those tagged 2 moved as one body. The undoped stacks' and crystalline oxides' values were calculated beforehand in the DFT code, with the same PAW files. A threshold shift is the vacuum step of a blank, which is the same stack with a layer of HfO₂, less this stack's.", "check_against_measurements": "This method missed its check: for six elements, differences between mean shifts were 0.32 V off, where 0.25 was allowed and predicting no change gives 0.44. That supports a large change's direction, and not its size. The other quantities are unchecked. No measured shift was compared for Ge. No measured shift was compared for Zr.", "limits": "There is no silicon channel, gate metal or fixed charge, and the layer was put at the interface by hand. The potentials have no explicit long-range electrostatics. PET-MAD's energies favour large dipoles more than r²SCAN's do, so it probably exaggerates differences between layers. The slab's free faces can set its gap. The melt's height is fixed by an assumed volume for each oxide, which the added thickness mostly repeats.", "note": "This is one small glass. Its step scatters from glass to glass by 0.6 to 1.2 V, depending on the layer, so only the mean of many is a prediction. A state's shares are as the DFT code divides it among the atoms, and another division would give other shares.", "zero_of_the_shifts": "The blank only adds HfO₂ to HfO₂, which should shift nothing, yet its vacuum step lies 0.26 ± 0.05 V from that of the stack with no layer, for an unknown cause. So the zero of these shifts is unsure by about that much, and those from the blank were mostly more negative than the measured ones. This layer's mean shift is negative from the blank and positive from the stack with no layer, so the calculation doesn't show which way it moves a threshold.", "threshold_shift_of_all_cells_V": {"mean": -0.046, "standard_error": 0.062, "cells": 127, "mean_from_the_stack_with_no_layer": 0.218}, "r2SCAN": {"vacuum_step_hafnia_less_silica_eV": -0.693, "slab_gap_eV": 3.895, "highest_filled_state_shares": {"Si": 0.0, "O": 0.96, "Hf": 0.04, "Ge": 0.0, "Zr": 0.0}, "lowest_empty_state_shares": {"Si": 0.01, "O": 0.53, "Hf": 0.09, "Ge": 0.26, "Zr": 0.11}, "threshold_shift_V": -0.847, "largest_force_left_eV_per_angstrom": 0.088, "dopants": {"Ge": {"effective_coordination_number": 3.97, "oxygen_bond_angstrom": 1.764, "share_of_its_oxygens_on_Si": 0.14, "share_of_its_oxygens_on_Hf": 0.57}, "Zr": {"effective_coordination_number": 4.32, "oxygen_bond_angstrom": 2.027, "share_of_its_oxygens_on_Si": 0.28, "share_of_its_oxygens_on_Hf": 0.67}}, "Si_O_Si_bridges": 42, "oxygens_on_one_Si": 12, "O_O_bonds": 0}, "structure_from_the_learned_potentials": {"cell_angstrom": [10.5, 10.5, 30.0], "elements": "Si O Si O O O O Si Si Si O Si Si O O O O O Si O O O Si Si O O Si O O Si Si O Si O O O O O Si O O Si O O O O O Si Si O O O O Si Si O O O O O O Si Si O O O O Si O Si O O O Hf Hf O Hf Hf O Hf Hf O O O O O O O O O Hf Hf Hf O O O O O O O Hf Hf Hf Hf O O O O Hf O O O Hf O O Hf O O O O O Hf O O O O O Hf O O O O Hf O Hf Hf Hf Hf O O O O O Hf Ge O Zr O Zr O O O O O O O Ge O Zr Zr O Ge O O O O O Ge", "tags": "111110010000110110011101010101100001001110000101001011000001110010111011222111211211211111222111121211121212111112122212112122121112111112111221111111111111111111111111", "positions_angstrom": [[6.321, 6.964, 9.828], [9.968, 8.862, 13.151], [1.528, 4.371, 10.885], [3.193, 1.14, 12.446], [7.173, 0.43, 9.987], [4.228, 0.771, 6.283], [3.615, 0.023, 8.637], [0.195, 6.844, 10.392], [8.544, 1.323, 6.398], [1.654, 8.799, 6.903], [7.317, 7.693, 6.38], [6.32, 3.353, 6.435], [8.758, 8.148, 12.391], [7.199, 3.131, 10.329], [10.498, 6.438, 8.824], [6.742, 6.202, 11.142], [0.304, 5.38, 11.122], [3.289, 8.769, 6.734], [4.272, 9.977, 7.252], [6.4, 8.553, 9.95], [0.554, 0.974, 12.539], [8.07, 7.078, 13.38], [1.027, 1.058, 6.114], [5.828, 2.97, 9.495], [3.034, 5.487, 8.3], [4.807, 2.001, 10.321], [7.544, 6.204, 7.022], [9.354, 7.551, 10.98], [8.376, 9.32, 8.263], [4.688, 1.335, 11.803], [8.188, 2.985, 11.589], [3.107, 3.1, 7.409], [0.102, 6.146, 7.244], [7.594, 2.522, 5.85], [7.888, 10.376, 5.983], [8.342, 1.47, 12.294], [9.104, 5.886, 6.715], [1.35, 9.315, 8.444], [1.952, 0.194, 12.001], [9.717, 0.19, 10.291], [1.578, 7.604, 10.729], [2.081, 4.222, 7.944], [1.308, 1.248, 7.719], [0.946, 4.78, 6.937], [2.177, 1.953, 5.336], [1.761, 3.42, 12.125], [8.712, 1.345, 8.043], [6.609, 9.765, 10.97], [7.343, 9.203, 6.983], [6.665, 4.953, 6.442], [5.405, 2.265, 12.899], [1.139, 9.95, 5.856], [5.276, 10.324, 11.68], [3.935, 5.482, 9.609], [8.544, 0.18, 9.167], [5.803, 9.532, 7.375], [6.145, 2.661, 7.913], [0.892, 7.412, 6.594], [7.179, 6.339, 8.601], [5.547, 2.172, 15.698], [1.537, 3.704, 9.398], [9.779, 1.245, 11.53], [2.012, 0.276, 8.831], [4.918, 3.121, 5.598], [2.946, 5.327, 10.911], [10.025, 1.533, 5.754], [1.826, 0.473, 10.408], [9.157, 6.739, 16.707], [5.086, 4.397, 9.509], [3.613, 2.255, 6.109], [4.656, 6.901, 9.793], [7.659, 9.287, 12.066], [2.083, 9.687, 22.815], [9.089, 8.015, 23.946], [0.35, 5.579, 22.337], [0.342, 9.066, 19.837], [9.087, 2.707, 21.771], [9.542, 0.603, 16.331], [9.098, 4.589, 22.843], [1.14, 8.769, 17.488], [5.842, 8.144, 20.285], [7.339, 6.77, 24.073], [0.109, 9.417, 15.856], [7.256, 1.1, 21.514], [5.587, 1.623, 23.52], [3.838, 8.798, 20.719], [5.846, 4.799, 17.662], [2.914, 3.155, 15.046], [2.142, 7.023, 18.2], [3.835, 1.274, 17.769], [3.83, 0.288, 23.352], [7.331, 0.287, 23.364], [5.586, 8.024, 23.939], [7.794, 9.097, 20.14], [3.845, 3.633, 21.332], [10.246, 6.902, 15.535], [0.326, 1.076, 21.559], [3.841, 9.21, 24.656], [2.544, 9.438, 18.735], [9.089, 1.619, 23.536], [0.18, 0.647, 19.548], [0.79, 8.159, 14.378], [3.758, 0.251, 19.614], [3.85, 5.582, 22.336], [7.437, 6.497, 20.396], [2.088, 1.623, 23.518], [6.615, 1.068, 17.607], [2.078, 7.116, 22.139], [5.294, 2.747, 17.812], [3.883, 1.091, 21.497], [10.438, 4.119, 14.76], [5.617, 10.038, 19.464], [2.092, 2.662, 21.697], [5.6, 4.596, 22.833], [9.067, 1.857, 19.86], [0.328, 0.285, 23.363], [5.58, 7.116, 22.133], [3.839, 6.768, 24.076], [9.043, 0.016, 18.191], [0.335, 9.205, 24.664], [5.075, 9.762, 15.793], [7.422, 0.551, 19.446], [7.329, 9.208, 24.664], [0.356, 6.441, 20.449], [2.098, 4.593, 22.834], [0.34, 6.764, 24.082], [7.36, 3.695, 21.34], [7.354, 5.58, 22.335], [1.82, 6.645, 13.487], [4.39, 7.931, 13.61], [5.721, 2.234, 19.673], [5.588, 9.688, 22.804], [6.787, 5.644, 13.001], [5.264, 7.19, 18.714], [2.136, 2.224, 17.037], [9.163, 7.555, 20.078], [5.618, 2.708, 21.736], [2.085, 8.019, 23.944], [0.814, 3.608, 17.455], [8.886, 2.478, 16.504], [0.349, 3.644, 21.325], [9.092, 7.112, 22.138], [9.083, 9.683, 22.818], [2.161, 7.778, 20.201], [6.286, 5.953, 16.419], [4.789, 5.088, 13.014], [4.791, 3.56, 14.256], [2.007, 1.683, 19.749], [2.993, 7.287, 12.184], [7.566, 7.14, 16.454], [8.981, 5.171, 17.081], [2.12, 9.262, 12.707], [3.455, 6.039, 20.287], [6.38, 4.907, 15.001], [9.749, 2.812, 11.001], [0.936, 0.571, 17.637], [6.293, 0.528, 15.946], [0.846, 1.563, 15.41], [3.834, 5.853, 18.314], [1.21, 2.901, 13.967], [4.684, 6.798, 16.205], [4.207, 8.312, 15.295], [3.513, 3.83, 17.768], [7.842, 0.095, 15.334], [9.733, 7.598, 17.98], [2.489, 8.51, 15.774], [7.908, 4.08, 12.697], [9.912, 3.85, 16.439]]}, "structure_after_r2SCAN": {"cell_angstrom": [10.5, 10.5, 30.0], "elements": "Si O Si O O O O Si Si Si O Si Si O O O O O Si O O O Si Si O O Si O O Si Si O Si O O O O O Si O O Si O O O O O Si Si O O O O Si Si O O O O O O Si Si O O O O Si O Si O O O Hf Hf O Hf Hf O Hf Hf O O O O O O O O O Hf Hf Hf O O O O O O O Hf Hf Hf Hf O O O O Hf O O O Hf O O Hf O O O O O Hf O O O O O Hf O O O O Hf O Hf Hf Hf Hf O O O O O Hf Ge O Zr O Zr O O O O O O O Ge O Zr Zr O Ge O O O O O Ge", "tags": "111110010000110110011101010101100001001110000101001011000001110010111011222111211211211111222111121211121212111112122212112122121112111112111221111111111111111111111111", "positions_angstrom": [[6.338, 6.967, 9.839], [10.131, 8.841, 13.107], [1.546, 4.367, 10.917], [3.247, 1.214, 12.456], [7.176, 0.438, 9.984], [4.228, 0.771, 6.283], [3.615, 0.023, 8.637], [0.236, 6.857, 10.382], [8.544, 1.323, 6.398], [1.654, 8.799, 6.903], [7.317, 7.693, 6.38], [6.32, 3.353, 6.435], [8.851, 8.202, 12.392], [7.258, 3.159, 10.301], [10.498, 6.438, 8.824], [6.794, 6.22, 11.137], [0.346, 5.408, 11.133], [3.289, 8.769, 6.734], [4.272, 9.977, 7.252], [6.404, 8.554, 9.972], [0.61, 0.926, 12.525], [8.151, 7.174, 13.407], [1.027, 1.058, 6.114], [5.87, 2.982, 9.501], [3.034, 5.487, 8.3], [4.857, 2.03, 10.353], [7.544, 6.204, 7.022], [9.402, 7.577, 10.971], [8.376, 9.32, 8.263], [4.767, 1.339, 11.829], [8.315, 3.016, 11.512], [3.107, 3.1, 7.409], [0.102, 6.146, 7.244], [7.594, 2.522, 5.85], [7.888, 10.376, 5.983], [8.433, 1.522, 12.257], [9.104, 5.886, 6.715], [1.35, 9.315, 8.444], [2.022, 0.244, 11.982], [9.738, 0.173, 10.27], [1.632, 7.613, 10.665], [2.081, 4.222, 7.944], [1.308, 1.248, 7.719], [0.946, 4.78, 6.937], [2.177, 1.953, 5.336], [1.736, 3.407, 12.151], [8.712, 1.345, 8.043], [6.644, 9.769, 10.983], [7.343, 9.203, 6.983], [6.665, 4.953, 6.442], [5.582, 2.158, 12.926], [1.139, 9.95, 5.856], [5.282, 10.303, 11.662], [3.946, 5.458, 9.605], [8.544, 0.18, 9.167], [5.803, 9.532, 7.375], [6.145, 2.661, 7.913], [0.892, 7.412, 6.594], [7.179, 6.339, 8.601], [6.091, 2.056, 15.684], [1.56, 3.721, 9.411], [9.864, 1.247, 11.5], [2.012, 0.276, 8.831], [4.918, 3.121, 5.598], [2.994, 5.292, 10.925], [10.025, 1.533, 5.754], [1.871, 0.53, 10.397], [9.608, 6.7, 16.694], [5.124, 4.41, 9.48], [3.613, 2.255, 6.109], [4.66, 6.886, 9.837], [7.748, 9.342, 12.05], [2.646, 9.596, 22.755], [9.652, 7.924, 23.886], [0.913, 5.488, 22.277], [0.823, 8.95, 19.966], [9.654, 2.621, 21.717], [10.017, 0.559, 16.323], [9.662, 4.498, 22.783], [1.709, 8.682, 17.344], [6.39, 7.991, 20.199], [7.903, 6.679, 24.013], [0.563, 9.368, 15.786], [7.798, 1.0, 21.464], [6.151, 1.532, 23.46], [4.389, 8.667, 20.638], [6.252, 4.686, 17.549], [3.41, 3.14, 15.162], [2.678, 6.948, 18.135], [4.388, 1.127, 17.738], [4.394, 0.197, 23.292], [7.895, 0.196, 23.304], [6.15, 7.933, 23.879], [8.317, 8.973, 20.108], [4.413, 3.536, 21.276], [10.545, 6.858, 15.402], [0.963, 1.01, 21.499], [4.405, 9.119, 24.596], [2.977, 9.359, 18.749], [9.653, 1.528, 23.476], [0.708, 0.485, 19.526], [1.022, 8.151, 14.261], [4.32, 0.092, 19.576], [4.413, 5.491, 22.276], [7.988, 6.384, 20.336], [2.652, 1.532, 23.458], [7.124, 0.896, 17.558], [2.642, 7.025, 22.079], [5.821, 2.605, 17.781], [4.382, 0.99, 21.416], [10.961, 4.114, 14.912], [6.155, 9.883, 19.39], [2.649, 2.583, 21.64], [6.163, 4.505, 22.772], [9.623, 1.716, 19.848], [0.892, 0.194, 23.303], [6.143, 7.024, 22.073], [4.403, 6.677, 24.016], [9.564, -0.1, 18.179], [0.898, 9.114, 24.604], [5.566, 9.649, 15.6], [7.95, 0.422, 19.405], [7.892, 9.117, 24.604], [0.913, 6.324, 20.381], [2.662, 4.502, 22.774], [0.903, 6.673, 24.022], [7.925, 3.6, 21.285], [7.918, 5.489, 22.275], [2.094, 6.672, 13.369], [4.691, 7.842, 13.441], [6.297, 2.102, 19.626], [6.152, 9.597, 22.744], [6.971, 5.664, 12.988], [5.82, 7.033, 18.609], [2.608, 2.137, 17.289], [9.721, 7.458, 20.029], [6.189, 2.616, 21.684], [2.649, 7.928, 23.884], [1.255, 3.528, 17.592], [9.347, 2.429, 16.574], [0.909, 3.564, 21.262], [9.656, 7.021, 22.078], [9.646, 9.592, 22.758], [2.653, 7.687, 20.142], [6.724, 5.947, 16.415], [5.074, 4.926, 13.075], [5.24, 3.475, 14.363], [2.512, 1.646, 19.552], [3.161, 7.374, 12.022], [8.014, 7.113, 16.533], [9.474, 5.154, 17.161], [2.3, 9.296, 12.629], [3.997, 5.944, 20.235], [6.83, 4.911, 14.987], [9.842, 2.78, 10.872], [1.426, 0.398, 17.595], [6.789, 0.396, 15.884], [1.265, 1.54, 15.454], [4.325, 5.722, 18.29], [1.703, 2.896, 14.093], [5.128, 6.759, 16.098], [4.628, 8.22, 15.139], [4.01, 3.669, 17.9], [8.355, 0.029, 15.277], [10.309, 7.562, 17.905], [2.922, 8.434, 15.647], [8.132, 4.151, 12.594], [10.382, 3.799, 16.555]]}, "run_times": ["melt and quench of 2 cells with the learned potential PET-MAD, 64 runs (168 atoms): 2,109 to 6,136 s each on 4 vCPUs (AMD EPYC, Intel Xeon).", "r²SCAN relaxation, 128 runs (168 atoms): 109 to 1,569 s each on 16 vCPUs (AMD EPYC, Intel Xeon).", "HSE06 single point, 4 runs (168 atoms): 424 to 1,477 s each on 16 vCPUs (AMD EPYC, Intel Xeon)."]}